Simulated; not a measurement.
{"formula": "Ra2CaC6O6N6", "space_group": "R-3", "property": "refractive index and optical absorption", "method": {"name": "r²SCAN by independent particles, moved to HSE06's gap, without excitons, local fields, phonons or spin–orbit coupling", "program": "dft", "known_error": "In our tests on 54 crystals with direct gaps over 1.2 eV, it missed the refractive index measured below the gap by 3% on average, while Abbe numbers were about a quarter too high, and absorption near the edge was often only half the measured."}, "notes": ["Local fields, which are strong in a molecule or a molecular ion, would lower the index most along its bonds, and can halve the birefringence, though they hardly changed a carbonate's.", "The onsets share the error of HSE06's gap. In our tests on 19 crystals other than halides to which it gave over 6 eV, HSE06 missed the measured gap, mostly an edge of absorption, by 0.65 eV on average, and was usually too narrow.", "Coordinates of k are in the reciprocal axes of the conventional cell.", "The remaining notes are on the crystal's structure and ground state.", "Nearly all the compounds of Ra from which the hull is built are copies of like elements' compounds, so a missing competing phase is likelier than usual.", "The gap in r²SCAN is typically 20 to 30% too narrow, by our tests."], "values": {"refractive_index_at_long_wavelengths": 1.82, "electronic_permittivity": 3.32, "refractive_index_at_589_nm": 1.85, "refractive_index_at_589_nm_by_polarisation": {"across c": 1.96, "along c": 1.63}, "birefringence_at_long_wavelengths": 0.303, "birefringence_at_589_nm": 0.328, "abbe_number": 38, "onset_of_direct_absorption_at_1_per_μm_eV": 6.11, "onset_above_band_gap_eV": 0.04, "onset_of_direct_absorption_at_10_per_μm_eV": 6.14, "direct_absorption_at_589_nm_per_μm": 0, "efficiency_of_an_ideal_solar_cell_0.5_μm_thick_by_direct_absorption_percent": 0.0}, "structure": {"cell": {"a": 7.19, "c": 18.039}, "sites": [["Ra", "6c", 0, 0, 0.2155], ["Ca", "3a", 0, 0, 0], ["C", "18f", 0.0512, 0.2046, 0.586], ["O", "18f", 0.0287, 0.7645, 0.0835], ["N", "18f", 0.0525, 0.2119, 0.413]], "relaxed_in": "r²SCAN", "starting_structure": "a guess, made by putting other elements into another crystal's structure, with its cell estimated from like compounds, by learned potentials and a fit to DFT's volumes"}, "ground_state": {"method": "r²SCAN", "program": "dft", "energy_above_hull_meV_per_atom": 0, "magnetic_order": "none"}, "notes_on_the_results": {"notes": ["Every transition is moved up by 0.95 eV, which makes the least direct gap 6.11 eV, as in HSE06. The band gap in HSE06 is 6.07 eV, and without phonons nothing is absorbed between the two.", "The transition across r²SCAN's least direct gap, at a point near k = (0.17, 0.37, 1.13), is weak: its Kane energy 2|p|²/m is 0.48 eV, as a mean over polarisations (0.71 across c and 0.01 along c). The first transition at that point whose mean Kane energy is 1 eV or more lies 0.15 eV higher. But absorption is strong just above that gap, so the transition across the least direct gap doesn't describe the edge.", "Some polarisation reaches 1 per μm at 6.11 eV, and at 6.20 eV all of them do, a spread of 0.09 eV. By axis, it is first reached at 6.11 eV across c and 6.20 eV along c.", "Up to 13 eV, the mean ε₂, smoothed by 0.1 eV, has peaks of 7.6 at 6.6 eV and 2.3 at 9.3 eV."]}, "run_times": {"this_property": ["HSE06 single point with band energies (21 atoms, 25 k-points, bands at 5 k-points): 41 s on 16 vCPUs (Intel Xeon).", "r²SCAN single point with independent-particle optics, 2 runs (21 atoms, 4×4×4 k-mesh): 29 s (1 k-point for the optics, 54 empty bands) and 22 min (75 empty bands, k·p interpolation between the k-points) on 4 vCPUs (Intel Xeon).", "Together these used 1.7 vCPU-hours."]}}